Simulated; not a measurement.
{"material": "Ruddlesden–Popper Sr₄Ti₃O₁₀, as a (001) film at +1% biaxial strain", "wanted": "its permittivity, soft modes and gap, as a capacitor's dielectric", "series": ["Ruddlesden–Popper Srₙ₊₁TiₙO₃ₙ₊₁, as a (001) film at +1% biaxial strain: n changes", "Ruddlesden–Popper Sr₄Ti₃O₁₀, as a (001) film under biaxial strain: the strain changes"], "method": "Plane-wave PAW DFT in VASP 6.6.1 (a patched build, r10), at 0 K and without spin, in a neutral periodic cell, Sr₈Ti₆O₂₀. It has a cutoff of 600 eV, mostly the GW potentials, a correction for Pulay stress, and 16 k-points, moved a quarter of a step off Γ. The learned potential PET-MAD searched for distortions from 33 shaken starts, and PBEsol relaxed its lowest minimum. Each functional relaxed the atoms and the lattice itself, and went on downhill wherever a vibration at Γ was unstable, alone or with a strain, whose stiffness was taken from the learned potential. So only distortions with this cell's period were tried. The film is a bulk cell with no surfaces, which can stretch and shear out of its plane. Its strain is counted from the stress-free cell's lattice in the same functional, made tetragonal at its own volume, and is positive in tension. Force constants are by central differences: along all 99 directions in PBEsol, and along the soft and polar ones (23 in r²SCAN+rVV10 and 22 in the LDA) in the others, with PBEsol's between the rest. Optical permittivities and Born charges are by perturbation theory, which VASP doesn't have for meta-GGAs. So each permittivity that is labelled r²SCAN+rVV10 has that functional's structure and forces, but PBEsol's optical part and Born charges on that structure. For fields of 1 MV/cm, the atoms are relaxed at fixed strain under the field's forces on their zero-field Born charges, with the symmetry that the field leaves. Gaps are on a finer mesh through Γ. A hybrid's is for the r²SCAN+rVV10 structure, as PBEsol's gap there plus the hybrid's change from it on a coarse mesh. The dielectric-dependent hybrid is PBE0 with its share of exact exchange set to 1 over PBEsol's mean optical permittivity there.", "definitions": "Permittivities are relative and at fixed strain, for one domain with classical ions at 0 K, and have no part from moving walls, hopping defects or carriers. a, b and c are the conventional axes of the ideal Ruddlesden–Popper structure, as this cell deforms them. Where it shears them, values along a, b and c are along the three perpendicular directions that lie nearest to them. A mean is a third of the trace. A numerical range is for every force constant being 0.1 eV/Å² stiffer or softer, and a permittivity is given as over a value where a direction that carries a dipole is too flat to resolve. The permittivity between two fields is the change in electric displacement over the change in field, each applied to the relaxed cell. An axis's soft mode is the lowest transverse vibration that gives at least a tenth of the ions' permittivity along it, or else the one that gives most. Where several give about a tenth, a slight change in the forces can change which that is. Even with no strain, a film's plane can split equal vibrations, and so their share. A negative frequency is an imaginary one. A polar distortion is one that allows a polarisation which the ions on their ideal sites wouldn't, and may be only a dopant's off-centring. Shifts are from the nearest ideal sites, less the anions' mean shift. Their polarisation has no part from the electrons, and includes that of the atoms that move around a dopant or vacancy, which isn't ferroelectricity. Space groups hold within 0.012 Å, and coordinations are Hoppe's effective ones. A cell's framework is the bonds of the cations on Ti's sites, up to 1.3 times each one's mean length. The cell counts as its phase while it keeps most of the ideal framework's bonds, gains few others, and keeps roughly its shape, so it may be tilted, distorted, or rebuilt around a dopant.", "known_errors": ["Against measurements, where the first method is judged by marks that were set beforehand. In these checks alone, a cell with any polar distortion counts as having a 1/ε of 0, since none of the measured crystals is ferroelectric.", "1/ε of titanates and KTaO₃ at room temperature, in r²SCAN+rVV10, PBEsol and the LDA: 5 values are off by a mean 46%, 61% and 32%, or with signs −43%, −61% and −12% (mark 20%). That misses. Scored again afterwards, with each polar cell's own permittivity: 5 values are off by a mean 36%, 42% and 32%, or with signs −33%, −41% and −12%.", "1/ε of rutile, titanates and BaZrO₃ under 50 K, in r²SCAN+rVV10, PBEsol and the LDA: 6 values are off by a mean 32%, 49% and 31%, or with signs −27%, −49% and −2.7% (mark 20%). That misses.", "1/ε between undoped oxides or their axes, in r²SCAN+rVV10, PBEsol and the LDA: 20 changes are off by 23%, 24% and 26% of their mean size (mark 50%); the sign is right in 20, 20 and 20 of 20 (mark 80%). That passes. Scored again afterwards, with each polar cell's own permittivity: 20 changes are off by 24%, 26% and 26% of their mean size; the sign is right in 20, 19 and 20 of 20.", "Whether a crystal, alloy or strained film is ferroelectric when cold, in r²SCAN+rVV10, PBEsol and the LDA: it's right in 17, 15 and 17 of 19 (mark 80%). That passes.", "Anatase's soft mode under strain, with no measurement on strained rutile, in r²SCAN+rVV10, PBEsol and the LDA: 3 changes are off by 113%, 121% and 62% of their mean size (mark 50%); the sign is right in 3, 3 and 3 of 3 (mark 100%). That misses.", "SrTiO₃'s permittivity between ±1 MV/cm at room temperature, from a fit that is probably extrapolated, and which of two directions in rutile a field lowers more, in r²SCAN+rVV10, PBEsol and the LDA: 1 value is off by 39%, 54% and 17%, or with signs 39%, 54% and 17% (mark 30%); the sign is right in 1, 1 and 1 of 1 (mark 100%). That misses.", "Undoped oxides' soft modes at room temperature, in r²SCAN+rVV10, PBEsol and the LDA: 11 values are off by a mean 17%, 27% and 15%, or with signs −14%, −27% and −9% (mark 15%). That misses.", "Lattice constants from rutile to RuO₂, IrO₂ and SnO₂, in r²SCAN+rVV10, PBEsol and the LDA: 6 changes are off by 10%, 17% and 16% of their mean size (mark 20%); the sign is right in 6, 6 and 6 of 6 (mark 100%). That passes.", "Undoped oxides' lattice constants at room temperature, in r²SCAN+rVV10, PBEsol and the LDA: 12 values are off by a mean 0.2%, 0.3% and 1.2%, or with signs −0.2%, −0.3% and −1.2% (mark 0.5%). That passes.", "Undoped oxides' optical permittivity, which for the first method is PBEsol's on its structure, in r²SCAN+rVV10, PBEsol and the LDA: 7 values are off by a mean 15%, 16% and 15%, or with signs 15%, 16% and 15% (mark 10%). That misses.", "Undoped oxides' gaps, mostly optical ones, in HSE06, the dielectric-dependent hybrid, r²SCAN+rVV10, PBEsol and the LDA: 18 values are off by a mean 8%, 6%, 29%, 42% and 40%, or with signs −2.6%, 3.0%, −29%, −42% and −40% (mark 10%); 11 changes are off by 38%, 20%, 38%, 48% and 43% of their mean size (mark 50%); the sign is right in 10, 11, 10, 9 and 10 of 11 (mark 80%). That passes.", "A ferroelectric cell's permittivity is that of one frozen domain. So a dopant or strain that makes it more polar can lower it here, and yet raise it at room temperature, by bringing the Curie point nearer. No such permittivity has a check against measurements.", "A finer k-mesh moved a soft mode's force constant by up to 0.1 eV/Å² in rutile, anatase and SrTiO₃, which is about 3% of a permittivity of 100, and 30% of one of 1,000. Equivalent axes can differ by as much. Four cases were repeated whole on finer meshes, which moved their gaps by under 1%.", "In the first 63 repeats in Quantum ESPRESSO, with other potentials, PBEsol's 1/ε differed by a median 3%. Soft crystals differed more: KTaO₃'s permittivity was about 330 here and 2,500 there, and BaO's 109 and 75.", "The learned potential slightly favours polar forms. Of the first 135 cells that were searched again from another seed, two ended lower, by 1 and 4 meV per formula unit. "], "doubts": ["Some of these results are doubtful; see the notes after them."], "static_permittivity_normal_to_the_film": {"r²SCAN+rVV10": 33.6, "PBEsol": 35.1}, "static_permittivity_along_a_b_c": {"r²SCAN+rVV10": [346, 346, 33.6], "PBEsol": [252, 252, 35.1]}, "principal_static_permittivities": {"r²SCAN+rVV10": [33.6, 244, 449], "PBEsol": [35.1, 172, 333]}, "optical_permittivity_along_a_b_c": {"PBEsol on the r²SCAN+rVV10 structure": [5.66, 5.66, 5.52], "PBEsol": [5.61, 5.61, 5.5]}, "normal to the film": {"permittivity_between_fields_of_±1_MV_per_cm": {"r²SCAN+rVV10": 33.5, "PBEsol": 35.1}, "polarisation_gained_in_each_field_uC_per_cm2": {"r²SCAN+rVV10": [2.88, 2.88], "PBEsol": [3.02, 3.02]}, "energy_stored_in_each_field_J_per_cm3": {"r²SCAN+rVV10": [1.44, 1.44], "PBEsol": [1.51, 1.51]}}, "soft_mode_along_a_b_c_per_cm": {"r²SCAN+rVV10": [64, 64, 180], "PBEsol": [67, 67, 171]}, "its_share_of_the_ions'_permittivity": {"r²SCAN+rVV10": [0.56, 0.56, 0.28], "PBEsol": [0.39, 0.39, 0.3]}, "the_cell's_lowest_and_highest_optical_vibration_per_cm": {"PBEsol": [-20, 808]}, "gap_eV": {"r²SCAN+rVV10": 2.28, "PBEsol": 1.9, "HSE06": 3.41, "dielectric-dependent hybrid": 3.49}, "dielectric-dependent_hybrid's_share_of_exact_exchange": 0.178, "space_group": {"r²SCAN+rVV10": "Fmm2, with a polar distortion", "PBEsol": "Fmm2, with a polar distortion", "LDA": "Cmce"}, "a_b_c_A": {"r²SCAN+rVV10": [3.932, 3.932, 27.897], "PBEsol": [3.925, 3.925, 27.824]}, "angles_deg": {"r²SCAN+rVV10": [90.0, 90.0, 90.0], "PBEsol": [90.0, 90.0, 90.0]}, "volume_per_formula_unit_A3": {"r²SCAN+rVV10": 215.69, "PBEsol": 214.37}, "polarisation_of_the_ions'_shifts_by_formal_charges_uC_per_cm2": {"r²SCAN+rVV10": 7.4, "PBEsol": 10.0}, "as_a_film": {"normal_along_a_b_c": [0.0, 0.0, 1.0], "energy_over_the_stress-free_cell_meV_per_formula_unit": {"r²SCAN+rVV10": 42.8, "PBEsol": 35.8}}, "what_explains_them_in_r²SCAN+rVV10": {"by_element": {"Sr": {"shortest_bond_A": 2.467, "coordination": 10.2, "largest_shift_A": 0.05}, "Ti": {"shortest_bond_A": 1.913, "coordination": 5.9, "largest_shift_A": 0.07}, "O": {"largest_shift_A": 0.06}}, "framework's_bonds": {"ideal": 36, "lost": 0, "new": 0}, "valence_edge": {"elements'_shares": {"O": 0.98}}, "conduction_edge": {"elements'_shares": {"Ti": 0.94}}}, "changes": {"from": "Ruddlesden–Popper Sr₄Ti₃O₁₀, as a (001) film at 0% biaxial strain", "1000 over the static permittivity normal to the film": {"r²SCAN+rVV10": 3.4, "PBEsol": 3.4, "methods_agree_on_the_sign": "yes"}, "the permittivity between fields of ±1 MV/cm normal to the film": {"r²SCAN+rVV10": -4.3, "PBEsol": -4.7, "methods_agree_on_the_sign": "yes"}, "the gap, in eV": {"r²SCAN+rVV10": 0.01, "PBEsol": 0.02, "HSE06": 0.01, "dielectric-dependent hybrid": 0.04, "methods_agree_on_the_sign": "too close to tell"}}, "r²SCAN+rVV10_structure": {"cell_A": [[3.932, 3.932, 0.0], [3.932, -3.932, 0.0], [-1.966, -1.966, -13.949]], "fractional_positions": {"Sr": "0.2021 0.4978 0.4042; 0.0685 0.4946 0.1370; 0.7021 0.9978 0.4042; 0.2979 0.9978 0.5958; 0.5685 0.9946 0.1370; 0.4315 0.9946 0.8630; 0.7979 0.4978 0.5958; 0.9315 0.4946 0.8630", "Ti": "0.3598 0.4948 0.7196; 0.1402 0.9948 0.2804; 0.8598 0.9948 0.7196; 0.0000 0.9909 0.0000; 0.6402 0.4948 0.2804; 0.5000 0.4909 0.0000", "O": "0.1118 0.2524 0.7222; 0.1104 0.7524 0.7222; 0.2905 0.5034 0.5810; 0.4305 0.5049 0.8610; 0.3896 0.2524 0.2778; 0.6104 0.2524 0.7222; 0.2095 0.0034 0.4190; 0.7905 0.0034 0.5810; 0.0695 0.0049 0.1390; 0.9305 0.0049 0.8610; 0.2505 0.2542 0.0000; 0.3882 0.7524 0.2778; 0.6118 0.7524 0.7222; 0.2495 0.7542 0.0000; 0.8896 0.7524 0.2778; 0.8882 0.2524 0.2778; 0.7095 0.5034 0.4190; 0.5695 0.5049 0.1390; 0.7505 0.7542 0.0000; 0.7495 0.2542 0.0000"}}, "notes_on_the_results": {"doubts": ["The cell has a polar distortion in r²SCAN+rVV10 and PBEsol but not in the LDA, so their static permittivities lie on opposite sides of a polar instability.", "In r²SCAN+rVV10 and PBEsol the cell is polar, so its permittivity may be a frozen ferroelectric's, and far from that at room temperature.", "In PBEsol a vibration is so flat that the space group, and the directions of any tilts or polarisation, aren't settled."]}, "run_times": ["a search with the learned potential PET-MAD, 2 runs (34 atoms): 104 to 131 s each on 16 vCPUs (AMD EPYC, Intel Xeon).", "PBEsol relaxation in VASP, 5 runs (34 atoms): 543 to 883 s each on 32 vCPUs (AMD EPYC).", "PBEsol forces on displaced atoms in VASP, 7 runs (34 atoms): 842 to 2,610 s each on 32 vCPUs (AMD EPYC, Intel Xeon).", "r²SCAN+rVV10 relaxation in VASP, 3 runs (34 atoms): 1,426 to 2,195 s each on 32 vCPUs (AMD EPYC, Intel Xeon).", "PBEsol permittivity and Born charges by perturbation theory in VASP, 3 runs (34 atoms): 2,029 to 3,519 s each on 32 vCPUs (AMD EPYC, Intel Xeon).", "r²SCAN+rVV10 forces on displaced atoms in VASP, 9 runs (34 atoms): 529 to 1,164 s each on 32 vCPUs (AMD EPYC, Intel Xeon).", "r²SCAN+rVV10 relaxation under constant forces in VASP (34 atoms): 1,332 s on 32 vCPUs (AMD EPYC).", "r²SCAN+rVV10 levels on a fine mesh in VASP (34 atoms): 349 s on 32 vCPUs (AMD EPYC).", "PBEsol relaxation under constant forces in VASP (34 atoms): 572 s on 32 vCPUs (AMD EPYC).", "PBEsol levels on a fine mesh in VASP, 3 runs (34 atoms): 153 to 330 s each on 32 vCPUs (AMD EPYC, Intel Xeon).", "LDA relaxation in VASP, 4 runs (34 atoms): 439 to 830 s each on 32 vCPUs (AMD EPYC, Intel Xeon).", "LDA forces on displaced atoms in VASP, 9 runs (34 atoms): 326 to 1,421 s each on 32 vCPUs (AMD EPYC).", "LDA permittivity and Born charges by perturbation theory in VASP (34 atoms): 1,662 s on 32 vCPUs (AMD EPYC).", "LDA relaxation under constant forces in VASP (34 atoms): 596 s on 32 vCPUs (AMD EPYC).", "LDA levels on a fine mesh in VASP (34 atoms): 161 s on 32 vCPUs (Intel Xeon).", "HSE06 single point in VASP, 2 runs (34 atoms): 1,299 to 1,611 s each on 32 vCPUs (AMD EPYC).", "dielectric-dependent hybrid single point in VASP (34 atoms): 1,030 s on 32 vCPUs (AMD EPYC)."]}